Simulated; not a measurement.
{"property": "adsorption energy", "adsorbate": "NbCl5", "adsorbate_name": "niobium pentachloride", "adsorbate_formula": "Cl5Nb", "surface": "bare Ir(111)", "series": ["Adsorption of the compounds MCl5 on bare Ir(111), changing the central atom M", "Adsorption of NbCl5 on the close-packed faces of bare metals, changing the metal"], "definition": "The energy of the slab with one adsorbate, less those of the relaxed clean slab and the free adsorbate, so that a negative one means binding. It has no zero-point, thermal or spin–orbit term.", "method": "Plane-wave PAW DFT, with a dipole correction and Gaussian smearing of 0.2 eV, extrapolated to none. r²SCAN+rVV10 relaxed the slabs at a cutoff of 570 eV with a shifted 2×2 mesh, and their energies are single points with a shifted 3×3 mesh. rev-vdW-DF2 and vdW-DF2 each relaxed the lowest structure and its references again, with no search of its own (so a looser form may be lower in it) and with the slab scaled to its own lattice, at 510 eV (570 for vdW-DF2). The free adsorbate is in a box, at Γ with 0.01 eV of smearing. The DFT code's cutoffs are the middle of a smooth edge, and its single points have its search for lower electronic states. The slab's runs have no spin, and that with the adsorbate was tested for a magnetic state.", "slab": "The slab was cut from the bulk crystal, with 4 atomic layers. The lowest 2 are held at the bulk's places. Its cell has 64 Ir, and one adsorbate on one side, which is 0.98 per nm².", "search": "The learned potential PET-MAD with D3 and another learned potential proposed poses from 208 starts and 48 further moves. DFT took a few steps in 10 trials, and went on to relax 3. The search was for the whole molecule, and didn't look for its reactions, whose products may lie much lower. Starts were put in contact, so a barrier may lie between the gas and a structure here.", "known_errors": "Against 16 measured energies of NH₃ and small organic molecules on Cu, Ag, Au and Pt, r²SCAN+rVV10 failed our check. It missed them by 0.22 eV on average (31% of their mean), always binding too strongly, and changes between like cases by 0.22 eV (42%). The other methods' errors in the energies were 11% in rev-vdW-DF2, 34% in vdW-DF2 and 55% in RPBE (4 cases). None of those adsorbates had Cl or Nb. Against the RPA on its own structures, on Cu, Ru, Mo and TiN, r²SCAN+rVV10 bound molecules more strongly by 0.42 eV on average (44%, in 38 cases), and atoms and radicals by 0.45 eV (12%, in 17). rev-vdW-DF2 did so by 21% and 13%. In 70 random cases, two searches that were at least as thorough as this one differed by over 0.05 eV in five (by up to 1.2 eV, or about 50%), and in a sixth only one of them found a minimum with the molecule whole. So a lower structure is missed in a few per cent or more. In 25 cases, 1.3 to 2 times the area moved the energy by 0.02 eV on average (1%), and 0.19 at most. On ten metallic faces two more held layers moved CO's and O's energies by 0.06 eV on average (2%), and by 0.13 at most. ", "adsorption_energy_eV": {"r²SCAN+rVV10": -3.24, "rev-vdW-DF2": -2.73, "vdW-DF2": -1.4}, "agreement": "The 3 functionals agree on the sign. They span 1.84 eV, or 57% of r²SCAN+rVV10's value.", "log10_of_the_desorption_rate_per_s": {"about": "Only an estimate, which takes the binding energy for the barrier. Its prefactor of 1e16 per second is assumed, and could be off by two or three powers of ten. Each 0.1 eV of error in the energy is about another, and r²SCAN+rVV10 mostly binds too strongly, so the true rate is probably higher, and may lie outside the range. A reaction may come first.", "150 °C": {"r²SCAN+rVV10": -23, "range_over_the_functionals": [-23, -1]}, "300 °C": {"r²SCAN+rVV10": -12, "range_over_the_functionals": [-12, 4]}}, "in_r²SCAN+rVV10": {"geometry": {"about": "A bond here is a distance within 0.4 Å of the sum of two covalent radii, or 0.3 Å with H.", "binding": "Its Nb is bonded to 3 Ir of the surface; 4 of its Cl are each bonded to 1 Ir of the surface.", "bonds_to_the_surface": {"adsorbate Nb (which had bonds to 5 Cl) to surface Ir": {"ang": [2.48, 2.93, 2.95], "bond_index_ICOBI": [0.94, 0.28, 0.26]}, "adsorbate Cl (which had bonds to 1 Nb) to surface Ir": {"ang": [2.39, 2.39, 2.42, 2.42], "bond_index_ICOBI": [0.37, 0.37, 0.32, 0.32]}}, "height_of_its_lowest_Nb_over_the_outermost_Ir_ang": 2.28, "its_most_changed_bonds_free_and_adsorbed_ang": {"Nb–Cl": [[2.273, 2.582], [2.324, 2.586], [2.272, 2.463], [2.324, 2.463]]}, "largest_move_in_the_slab_but_for_H_ang": {"Ir": 0.14}, "shortest_distance_to_its_periodic_images_ang": 6.25}, "parts_of_the_energy_eV": {"straining_the_slab": 0.35, "straining_the_adsorbate": 3.25, "between_its_periodic_images_without_the_slab": 0.0, "joining_the_two_in_those_shapes": -6.84}, "rVV10's_term_within_the_whole_eV": -1.0, "bader_charges_e": {"net_on_the_adsorbate's_atoms": -0.33, "at_its_closest_bonds_before_and_after": {"adsorbate Nb (which had bonds to 5 Cl)": [2.41, 2.03], "adsorbate Cl (which had bonds to 1 Nb)": [-0.47, -0.46], "surface Ir": [-0.07, -0.29]}}, "dipole_of_the_free_adsorbate_debye": 0.01, "work_function_clean_and_covered_eV": [5.63, 5.76], "d_band_centre_of_the_clean_site_from_the_fermi_level_eV": {"Ir": -2.32}, "vibrations": {"about": "Harmonic and unscaled. The slab is fixed but for atoms bonded to the adsorbate (unless 6.5 or more times as heavy as their partner), so some modes are partly the slab's. The zero-point change is with all of it fixed. The adsorbed list has only modes with over 12% of their kinetic energy on the adsorbate. Modes against the surface are rough, and those under 100 cm⁻¹ aren't listed.", "free_per_cm": [433, 431, 396, 392, 320, 182, 182, 176, 147, 147], "adsorbed_per_cm": [372, 299, 285, 278, 272, 233, 228, 220, 206, 192, 171, 167, 166, 151, 149, 143, 140, 138, 138, 132, 125, 124, 106, 105, 102, 100], "change_of_zero_point_energy_on_adsorption_eV": 0.03}, "other_relaxed_structures": [{"binding": "Its Nb is bonded to 3 Ir of the surface; 4 of its Cl are each bonded to 1 Ir of the surface.", "closest_bonds": ["adsorbate Nb (which had bonds to 5 Cl) to surface Ir, 2.48 Å", "adsorbate Nb (which had bonds to 5 Cl) to surface Ir, 2.95 Å"], "energy_from_the_same_zero_eV": -3.16}, {"binding": "Its Nb is bonded to 2 Ir of the surface; 4 of its Cl are each bonded to 1 Ir of the surface.", "closest_bonds": ["adsorbate Nb (which had bonds to 5 Cl) to surface Ir, 2.45 Å", "adsorbate Nb (which had bonds to 5 Cl) to surface Ir, 3.02 Å"], "energy_from_the_same_zero_eV": -3.07}], "structure": {"about": "In Å, from the slab's nearest atom, with z along the outward normal.", "cell_ang": [[10.844, 0.0, 0.0], [-5.422, 9.391, 0.0], [0.0, 0.0, 28.0]], "adsorbate": ["Nb 2.22 -1.85 2.23", "Cl 0.05 -0.46 2.34", "Cl 4.64 -2.28 2.43", "Cl 1.61 -2.21 4.46", "Cl 2.36 -4.43 2.34", "Cl 3.06 0.46 2.43"], "nearest_atoms_of_the_slab": ["Ir 0.00 0.00 0.00", "Ir 2.73 -4.73 0.00", "Ir 2.77 0.04 0.07", "Ir 4.16 -2.35 0.06", "Ir 1.34 -2.38 -0.02", "Ir 4.11 2.37 -0.09", "Ir 6.84 -2.35 -0.08", "Ir 0.00 -4.70 -0.08", "Ir -1.34 -2.37 -0.09", "Ir 5.50 0.02 -0.09", "Ir 1.39 2.38 -0.07", "Ir 5.49 -4.72 -0.07", "Ir -2.70 0.00 -0.08", "Ir 1.38 -7.06 -0.08"]}}, "as_the_other_functionals_relaxed_it": {"rev-vdW-DF2": {"lattice_longer_by_percent": 0.6, "bond_from_its_Nb_to_Ir_ang": 2.5}, "vdW-DF2": {"lattice_longer_by_percent": 4.0, "bond_from_its_Nb_to_Ir_ang": 2.49}}, "orbital_levels_from_the_vacuum_eV": {"about": "An empty level within 1.2 eV of the vacuum is left out.", "r²SCAN+rVV10": {"free_adsorbate": {"highest_filled": -8.13, "lowest_empty": -4.95}}}, "runs_below": "They are those on the slab with its adsorbate, and any that ran out of memory. The references' had like inputs, and are left out with their warnings. The first steps were stopped after six on purpose, which the DFT code can call a failure.", "run_times": ["relaxations with a learned potential, and not DFT (70 atoms): 20 s on one shared H100.", "search for poses with the learned potential PET-MAD-S 1.6.0 and D3 (70 atoms): 419 s on 16 vCPUs (Intel Xeon).", "r²SCAN+rVV10 first steps from several poses in the DFT code, 3 runs (70 atoms): 373 to 2,368 s each on 8 vCPUs (AMD EPYC, Intel Xeon).", "r²SCAN+rVV10 forces at displaced structures, for vibrations, in the DFT code (70 atoms): 4,633 s on 8 vCPUs (AMD EPYC).", "r²SCAN+rVV10 single point (70 atoms): 1,015 s on 16 vCPUs (AMD EPYC).", "r²SCAN+rVV10 single point, 2 runs (70 atoms): 719 to 769 s each on 8 vCPUs (Intel Xeon).", "rev-vdW-DF2 relaxation (70 atoms): 160 s on 8 vCPUs (AMD EPYC).", "rev-vdW-DF2 single point (70 atoms): 199 s on 8 vCPUs (Intel Xeon).", "vdW-DF2 relaxation (70 atoms): 475 s on 8 vCPUs (AMD EPYC).", "vdW-DF2 single point (70 atoms): 227 s on 8 vCPUs (Intel Xeon)."]}